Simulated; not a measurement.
{"formula": "Mg2Co3Sn", "space_group": "R-3m", "property": "Mössbauer parameters", "of": {"nucleus": "119Sn"}, "method": {"name": "r²SCAN", "program": "dft", "known_error": "In our tests its isomer shifts missed 27 measured ones by 0.12 mm/s on average, and its splittings were typically a quarter off, and too large for tin(II)."}, "notes": ["The parameters are for atoms at rest. Velocities are for the γ ray of 23.87 keV. The splitting has the sign of eQVzz, for the excited level's tabulated quadrupole moment Q of −132 mb (Stone, IAEA, INDC(NDS)-0833, 2021).", "The hyperfine field rests on the calculated magnetic order, leaves out its orbital and dipolar parts, and isn't given as a value. At Sb in Pd₂MnSb it was 15% too large (Phys. Rev. C 13, OSTI 7362589).", "The isomer shift is against CaSnO₃ or SnO₂, from the density at the nucleus by a straight line that is fitted to the measured shifts of 27 sites. How well it ranks similar crystals hasn't been tested.", "Spin–orbit coupling is left out, which can move the gradients at and beside Sn. In our tests it moved some heavy elements' by next to nothing, and Bi's in Bi₂Se₃ by over half.", "The gradients are those of the magnetic state, whose order, uneven filling of the orbitals or slight distortion can give a site a gradient or an asymmetry that the structure's symmetry forbids.", "The remaining notes are on the crystal's structure and ground state.", "r²SCAN puts the magnetic metals Cr, Fe and Co too low in energy beside many of their compounds, so one that has been made can seem unstable, most of all where that element is among its competing phases.", "r²SCAN can give a metal moments that are too large, or that the real one lacks, and can choose the wrong order."], "structure": {"cell": {"a": 5.023, "c": 12.788}, "sites": [["Mg", "6c", 0, 0, 0.386], ["Co", "9d", 0.5, 0, 0.5], ["Sn", "3a", 0, 0, 0]], "relaxed_in": "r²SCAN", "starting_structure": "a guess, made by putting other elements into a known structure and scaling its cell"}, "values": {"sites": {"Sn": {"isomer_shift_mm_per_s": 1.58, "quadrupole_splitting_mm_per_s": 1.41, "Vzz_1e21_V_per_m2": -17.0, "asymmetry": 0, "Vzz_axis": "along c", "contact_hyperfine_field_T": null}}}, "ground_state": {"method": "r²SCAN", "program": "dft", "energy_above_hull_meV_per_atom": 134, "magnetic_order": "ferromagnetic"}, "notes_on_the_results": {"notes": ["At Sn the calculation gives a contact hyperfine field of −4.3 T, counted as positive along the crystal's net spin moment.", "By Löwdin's projections, Sn's valence shell holds 1.55 s and 3.71 p electrons, of which the p orbital along the axis of Vzz holds 1.23 electrons, and the two across it 1.24 each on average. These counts move charge from anions to cations, so they compare only between sites with like neighbours, and to about 0.03 electron. In our tests an imbalance of under 0.2 electron followed the gradient poorly. In a few test crystals an s electron was worth about +3.6 mm/s of shift, and a p electron −0.4."]}, "run_times": {"this_property": ["r²SCAN single point with electric field gradients, 2 runs (6 atoms, spin-polarised): 34 s (13×13×13 k-mesh) and 45 s (16×16×16 k-mesh) on 16 vCPUs (AMD EPYC).", "r²SCAN single point (6 atoms, 1,024 k-points, spin-polarised): 65 s on 4 vCPUs (AMD EPYC).", "Together these used 25 vCPU-minutes."]}}